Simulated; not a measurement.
{"material": "Al0.67Sc0.33N with Zn on 2.08% of the cation sites and Ti on 2.08% of the cation sites, stress-free", "series": ["Al0.67Sc0.33N with 1 X on cation sites and 1 Ti on cation sites, in a cell of 48 formula units, stress-free: the element X changes", "Al0.67Sc0.33N with 1 Zn on cation sites and 1 X on cation sites, in a cell of 48 formula units, stress-free: the element X changes", "Al0.67Sc0.33N with n Zn on cation sites and n Ti on cation sites, in a cell of 48 formula units, stress-free: the number n changes"], "method": "Plane-wave PAW DFT in our DFT code, with static nuclei, in a neutral periodic cell of 48 formula units, Al30Sc16TiZnN48. Structures were searched with the learned potential PET-MAD, which also proposed the steps, and relaxed on r²SCAN+rVV10's forces at the k-point (¼, ¼, ¼). Values in r²SCAN, PBEsol and LDA are each relaxed again in that functional, on its own lattice, and HSE06's are single points on the r²SCAN+rVV10 structures. Energies, gaps and charges are taken on four k-points that include Γ, after a search for lower electronic states, which also tries spin in the main method, and in the others if the gap is narrow. A gap is between the last filled and the first empty level there, a defect's included. The smooth cutoff is centred at 570 eV, or 510 eV in HSE06. The cell's size and c/a are free, and it keeps its hexagonal shape. The cations are in one fixed quasi-random arrangement. Coordinations are Hoppe's effective ones, with their weighted bond lengths. The dopants' and vacancies' sites aren't searched again in the reversed state, so it can differ in energy. Uniform reversal is a climbing elastic band on which the columns of atoms along c are held in step. The atoms are otherwise free. A barrier is its top over the starting state. That top wasn't tested for a second unstable direction, so a lower way may lie beside it. The polarisation is half the charge that a reversal moves along c, by Berry phases. Those phases, and the images' and the reversed state's energies, are at (¼, ¼, ¼). The steepest slope is the field along c at which the band's own path would run downhill throughout. Nothing is relaxed in a field, so it only estimates the intrinsic coercive field. Real films switch by nuclei and moving walls, at lower fields. The free path holds no atoms, and its barrier depends on the cell's size. It was searched with PET-MAD, on which its way between the saddles rests. The other methods have only the saddle that is highest in the main one.", "known_errors": ["The checks against measurements give mean differences, for r²SCAN+rVV10 unless another method is named. Our marks were set beforehand. A value's is in brackets, and changes between compositions or stresses have to be within 50% of their size, with 80% going the right way.", "The polarisation, against the remanent one of AlScN, AlBN, AlYN, AlGdN, GaScN and ZnMgO films: 7% off on 15 values (mark 10%); the changes are 37% off; 6 of 6 go the right way. This met our marks.", "The steepest slope of a uniform reversal's energy against its polarisation, in stress-free cells, against alloy films' coercive fields: 4.0 times as large on 9 values (mark 50%). This missed our marks. In clamped AlScN it's 6 times. Films switch by nuclei and moving walls.", "That slope's relative changes, against those of coercive fields: the changes are 39% off; 12 of 14 go the right way. This met our marks.", "Barriers have no measured values. Other dopants weren't checked, nor the effects of vacancies.", "VASP's r²SCAN+rVV10 differs by 1% on 6 barriers (of 228 meV per formula unit on average).", "In undoped crystals, on 24 barriers (of 409 meV per formula unit on average), the differences from the RPA are 3% for r²SCAN+rVV10, 4% for r²SCAN, 8% for PBEsol, 4% for LDA and 2% for HSE06.", "The free path is searched twice, the second time harder, and the lower sound one is kept. ", "Our DFT code warns that the Berry phases' mesh is coarse, but 2×2×4 k-points changed 7 polarisations by 0.2% at most.", "Another quasi-random arrangement of the dopants changed 12 uniform barriers by 4% on average, and 19 meV per formula unit at most."], "starting_state": {"r²SCAN+rVV10": {"a_A": 3.271, "c_A": 4.989, "c_over_a": 1.525, "mean_u": 0.3963, "least_and_most_buckling_of_a_column_A": [0.33, 0.62], "volume_per_cation_site_A3": 23.12, "by_element": {"Al": {"coordination": 4.0, "bond_A": 1.906, "bader_charge_e": 2.49}, "Sc": {"coordination": 4.0, "bond_A": 2.075, "bader_charge_e": 1.88}, "Zn": {"coordination": 4.0, "bond_A": 2.04, "bader_charge_e": 1.07}, "Ti": {"coordination": 4.0, "bond_A": 1.947, "bader_charge_e": 2.05}, "N": {"coordination": 3.8, "bond_A": 1.948, "bader_charge_e": -2.25}}}, "gap_eV": {"r²SCAN+rVV10": 3.05, "HSE06": 4.04}}, "uniform_reversal": {"by the layered hexagonal structure": {"motion": "Each buckled layer flattens, and buckles the other way.", "barrier_meV_per_formula_unit": {"r²SCAN+rVV10": 71.3, "r²SCAN": 80.4, "PBEsol": 44.5, "LDA": 37.6, "HSE06": 70.1}, "polarisation_uC_per_cm2": {"r²SCAN+rVV10": 108.8, "r²SCAN": 109.9, "PBEsol": 106.5, "LDA": 106.1}, "steepest_slope_as_a_field_there_and_back_MV_per_cm": {"r²SCAN+rVV10": [11.1, 10.2], "r²SCAN": [12.2, 11.4], "PBEsol": [7.7, 6.8], "LDA": [7.0, 6.0]}, "reversed_state's_energy_meV_per_formula_unit": {"r²SCAN+rVV10": 7.6, "r²SCAN": 7.4, "PBEsol": 7.3, "LDA": 7.5}, "r²SCAN+rVV10": {"anions'_mean_travel_against_the_cations_A": 1.036, "effective_charge_of_an_anion_over_that_travel_e": -3.03, "images": {"charge_switched_uC_per_cm2": [0.0, 7.5, 17.1, 29.9, 47.6, 71.5, 112.8, 147.5, 170.5, 187.7, 200.4, 210.0, 217.5], "energy_meV_per_formula_unit": [0.0, 5.5, 19.6, 39.6, 59.8, 68.6, 63.2, 70.6, 62.1, 43.8, 25.6, 12.6, 7.6], "largest_force_left_eV_per_A": 0.06}}, "top": {"r²SCAN+rVV10": {"a_A": 3.404, "c_A": 4.415, "c_over_a": 1.297, "mean_u": 0.5341, "least_and_most_buckling_of_a_column_A": [-0.18, -0.1], "volume_per_cation_site_A3": 22.15, "by_element": {"Al": {"coordination": 4.1, "bond_A": 1.944, "bader_charge_e": 2.51}, "Sc": {"coordination": 4.7, "bond_A": 2.107, "bader_charge_e": 1.88}, "Zn": {"coordination": 4.0, "bond_A": 2.055, "bader_charge_e": 1.07}, "Ti": {"coordination": 4.3, "bond_A": 1.973, "bader_charge_e": 2.06}, "N": {"coordination": 4.2, "bond_A": 1.99, "bader_charge_e": -2.26}}}, "gap_eV": {"r²SCAN+rVV10": 1.99, "HSE06": 2.84}}}}, "lowest_free_path_found": {"search": "PET-MAD relaxed 10 paths, towards 1 reversed state. The one that was kept, by its r²SCAN+rVV10 top, began as the route by the layered hexagonal structure, taken as a moving front. It has 3 high summits in PET-MAD, of which r²SCAN+rVV10 refined 2.", "barrier_meV_per_formula_unit": {"r²SCAN+rVV10": 63.4, "r²SCAN": 74.0, "HSE06": 62.2}, "r²SCAN+rVV10": {"barrier_eV_per_cell": 3.04, "barrier_over_the_lowest_uniform_one": 0.89, "columns_at_the_top": {"under a fifth of the way": 0, "on their way": 24, "over four fifths of the way": 0}}, "top": {"r²SCAN+rVV10": {"a_A": 3.434, "c_A": 4.295, "c_over_a": 1.251, "mean_u": 0.5, "least_and_most_buckling_of_a_column_A": [-0.04, 0.05], "volume_per_cation_site_A3": 21.92, "by_element": {"Al": {"coordination": 4.5, "bond_A": 1.974, "bader_charge_e": 2.51}, "Sc": {"coordination": 4.9, "bond_A": 2.111, "bader_charge_e": 1.88}, "Zn": {"coordination": 4.3, "bond_A": 2.09, "bader_charge_e": 1.09}, "Ti": {"coordination": 4.8, "bond_A": 1.995, "bader_charge_e": 2.07}, "N": {"coordination": 4.5, "bond_A": 2.015, "bader_charge_e": -2.26}}}, "gap_eV": {"r²SCAN+rVV10": 1.86, "HSE06": 2.71}}}, "changes": {"from": "AlN with Sc on 33.3% of the cation sites, stress-free", "the barrier to uniform reversal by the layered hexagonal structure, in meV per formula unit": {"r²SCAN+rVV10": -10.5, "r²SCAN": -10.8, "PBEsol": -8.2, "LDA": -8.4, "HSE06": -10.2, "methods_agree_on_the_sign": "yes"}, "the barrier on the lowest free path found, in meV per formula unit": {"r²SCAN+rVV10": 3.4, "r²SCAN": 15.9, "HSE06": 5.3, "methods_agree_on_the_sign": "yes among these, but there is no value in PBEsol and LDA"}, "the polarisation that reverses by the layered hexagonal structure, in μC/cm²": {"r²SCAN+rVV10": -1.7, "r²SCAN": -1.4, "PBEsol": -1.9, "LDA": -2.5, "methods_agree_on_the_sign": "yes"}}, "r²SCAN+rVV10_structure_at_the_top_by_the_layered_hexagonal_structure": {"cell_A": [[10.211, 0.0, 0.0], [0.0, 11.79, 0.0], [0.0, 0.0, 8.83]], "fractional_positions": {"Al": "0.9983 0.0103 0.9613; 0.1608 0.2499 0.9611; 0.9985 0.1620 0.2157; 0.9948 0.0064 0.4671; 0.1584 0.2465 0.4682; 0.9957 0.1664 0.7135; 0.1569 0.4127 0.7080; 0.1600 0.9262 0.2173; 0.9924 0.5017 0.4563; 0.9925 0.6703 0.7188; 0.1592 0.9220 0.7096; 0.3289 0.1663 0.2134; 0.5012 0.4134 0.2134; 0.5043 0.2486 0.4591; 0.3341 0.4961 0.9594; 0.5059 0.7436 0.9569; 0.5041 0.9169 0.2170; 0.5072 0.7524 0.4720; 0.5084 0.9152 0.7123; 0.8337 0.2464 0.9616; 0.6716 0.1618 0.2260; 0.6708 0.9970 0.4612; 0.8338 0.2436 0.4684; 0.6698 0.1605 0.7051; 0.6661 0.5019 0.9677; 0.8394 0.9234 0.2221; 0.6679 0.4984 0.4636; 0.8352 0.7528 0.4624; 0.6753 0.6725 0.7065; 0.8356 0.9206 0.7069", "Sc": "0.1678 0.4086 0.2229; 0.9998 0.4976 0.9740; 0.1635 0.7579 0.9679; 0.1543 0.7530 0.4630; 0.3331 0.9960 0.9686; 0.5064 0.2492 0.9794; 0.3368 0.0005 0.4663; 0.3313 0.1701 0.7194; 0.5083 0.4139 0.7224; 0.3389 0.6681 0.2172; 0.3356 0.4933 0.4735; 0.3340 0.6705 0.7175; 0.6717 0.9994 0.9711; 0.8268 0.4068 0.2192; 0.8312 0.7571 0.9694; 0.6678 0.6681 0.2261", "Zn": "0.9985 0.6731 0.2031", "Ti": "0.8343 0.4156 0.7129", "N": "0.9988 0.0050 0.2375; 0.1620 0.2334 0.2384; 0.9961 0.1668 0.4882; 0.1484 0.4106 0.4837; 0.9970 0.0049 0.7297; 0.1500 0.2535 0.7307; 0.9975 0.1722 0.9797; 0.1765 0.4099 0.9802; 0.9951 0.5025 0.2330; 0.1674 0.7651 0.2281; 0.9833 0.6579 0.5008; 0.1531 0.9287 0.4822; 0.9954 0.4963 0.7297; 0.1552 0.7605 0.7275; 0.9975 0.6665 0.9586; 0.1520 0.9311 0.9852; 0.3369 0.0015 0.2294; 0.5011 0.2468 0.2339; 0.3334 0.1807 0.4795; 0.5159 0.4082 0.4843; 0.3352 0.9890 0.7282; 0.5156 0.2406 0.7343; 0.3216 0.1727 0.9854; 0.5027 0.4261 0.9819; 0.3442 0.4904 0.2345; 0.5032 0.7620 0.2430; 0.3422 0.6713 0.4818; 0.5151 0.9131 0.4853; 0.3212 0.4895 0.7303; 0.5162 0.7540 0.7266; 0.3442 0.6598 0.9751; 0.5036 0.9004 0.9844; 0.6674 0.9992 0.2377; 0.8361 0.2339 0.2426; 0.6670 0.1629 0.4764; 0.8309 0.4119 0.4858; 0.6712 0.0004 0.7262; 0.8301 0.2443 0.7261; 0.6812 0.1696 0.9945; 0.8195 0.4071 0.9761; 0.6559 0.4923 0.2382; 0.8361 0.7648 0.2395; 0.6703 0.6639 0.4838; 0.8356 0.9203 0.4806; 0.6821 0.5107 0.7312; 0.8307 0.7593 0.7251; 0.6602 0.6596 0.9809; 0.8481 0.9283 0.9885"}}, "notes_on_the_results": {"doubts": ["In PBEsol and LDA no saddle was found near the free path's top, so it has no value there."]}, "run_times": ["one route's r²SCAN+rVV10 relaxations and elastic bands in our DFT code, with starts and steps from PET-MAD (96 atoms): 772 s on 8 vCPUs (AMD EPYC 9755).", "a search for paths with PET-MAD, and its r²SCAN+rVV10 saddles in our DFT code, 2 runs (96 atoms): 1,863 to 6,260 s each on 16 vCPUs (AMD EPYC 9755, Intel Xeon 6975P-C).", "r²SCAN+rVV10 single points in our DFT code, with a search for lower electronic states and Bader charges (96 atoms): 855 s on 8 vCPUs (AMD EPYC 9755).", "the phases, bands and saddle relaxed again in r²SCAN, in our DFT code, with steps from PET-MAD (96 atoms): 674 s on 8 vCPUs (AMD EPYC 9755).", "r²SCAN single points in our DFT code, with a search for lower electronic states (96 atoms): 341 s on 8 vCPUs (AMD EPYC 9755).", "the phases, bands and saddle relaxed again in PBEsol, in our DFT code, with steps from PET-MAD (96 atoms): 606 s on 8 vCPUs (AMD EPYC 9755).", "PBEsol single points in our DFT code, with a search for lower electronic states (96 atoms): 71 s on 8 vCPUs (AMD EPYC 9755).", "the phases, bands and saddle relaxed again in LDA, in our DFT code, with steps from PET-MAD (96 atoms): 641 s on 8 vCPUs (AMD EPYC 9755).", "LDA single points in our DFT code, with a search for lower electronic states (96 atoms): 65 s on 8 vCPUs (AMD EPYC 9755).", "HSE06 single points in our DFT code, with a search for lower electronic states (96 atoms): 40 s on one H100.", "r²SCAN+rVV10 single points in our DFT code, with a search for lower electronic states and Berry phases (96 atoms): 505 s on 8 vCPUs (AMD EPYC 9755).", "r²SCAN single points in our DFT code, with a search for lower electronic states and Berry phases (96 atoms): 493 s on 8 vCPUs (AMD EPYC 9755).", "PBEsol single points in our DFT code, with a search for lower electronic states and Berry phases (96 atoms): 143 s on 8 vCPUs (AMD EPYC 9755).", "LDA single points in our DFT code, with a search for lower electronic states and Berry phases (96 atoms): 125 s on 8 vCPUs (AMD EPYC 9755)."]}